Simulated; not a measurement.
{"formula": "Cs2PbCd2S4", "space_group": "C2/m", "property": "electric field gradients and quadrupole couplings", "method": {"name": "r²SCAN+rVV10", "program": "dft", "known_error": "In our tests on 74 crystals, 83 quadrupole couplings of various elements lay typically 10% from the measured ones, and within 25% four times in five, though small ones can be far off."}, "notes": ["The gradients are for atoms at rest. Vzz is the tensor's principal value of largest size. A coupling is the size of eQVzz/h, for the isotope's tabulated quadrupole moment Q (Stone, IAEA, INDC(NDS)-0833, 2021). A site's number counts its element's sites in the structure's order.", "Spin–orbit coupling is left out, which can move the gradients at and beside Pb. In our tests it moved some heavy elements' by next to nothing, and Bi's in Bi₂Se₃ by over half.", "We haven't compared a gradient at Pb with measurement, so the known error doesn't cover it.", "The remaining notes are on the crystal's structure and ground state.", "The gap in r²SCAN+rVV10 is typically 20 to 30% too narrow, by our tests.", "With spin–orbit coupling a gap in r²SCAN+rVV10 is usually too narrow, so it needn't be nearer the real one than the gap without."], "caution": "Some of these results are doubtful; see the notes after them.", "values": {"sites": {"Cs": {"Vzz_1e21_V_per_m2": -3.86, "asymmetry": 0.32, "isotope": "133Cs", "quadrupole_coupling_size_MHz": 0.321, "highest_NQR_line_MHz": 0.068}, "Pb": {"Vzz_1e21_V_per_m2": 30.5, "asymmetry": 0.07}, "Cd": {"Vzz_1e21_V_per_m2": -7.71, "asymmetry": 0.84}, "S1": {"Vzz_1e21_V_per_m2": -2.69, "asymmetry": 0.95, "Vzz_axis": "at 57° to its shortest bond (to Cd)", "isotope": "33S", "quadrupole_coupling_size_MHz": 4.52, "highest_NQR_line_MHz": 2.58}, "S2": {"Vzz_1e21_V_per_m2": 6.1, "asymmetry": 0.04, "Vzz_axis": "towards a neighbouring Cd", "isotope": "33S", "quadrupole_coupling_size_MHz": 10.2, "highest_NQR_line_MHz": 5.12}}}, "structure": {"cell": {"a": 16.189, "b": 4.277, "c": 8.107, "beta": 108.68}, "sites": [["Cs", "4i", 0.1276, 0, 0.5387], ["Pb", "2a", 0, 0, 0], ["Cd", "4i", 0.3315, 0, 0.0221], ["S", "4i", 0.2053, 0, 0.1678], ["S", "4i", 0.479, 0, 0.2389]], "relaxed_in": "r²SCAN+rVV10", "starting_structure": "a calculated one from the Alexandria database"}, "ground_state": {"method": "r²SCAN+rVV10", "program": "dft", "energy_above_hull_meV_per_atom": 8, "magnetic_order": "none"}, "notes_on_the_results": {"notes": ["By Löwdin's projections, S1's p orbital along the axis of Vzz holds 1.69 electrons, and the two across it 1.67 each on average; S2's p orbital along the axis of Vzz holds 1.58 electrons, and the two across it 1.63 each on average. These counts move charge from anions to cations, so they compare only between sites with like neighbours, and to about 0.03 electron. In our tests an imbalance of under 0.2 electron followed the gradient poorly.", "Where the asymmetry is near 1, Vzz's sign and axis say little."]}, "run_times": {"this_property": ["r²SCAN+rVV10 single point with electric field gradients (9 atoms, 160 k-points): 43 s on 4 vCPUs (Intel Xeon).", "r²SCAN+rVV10 single point (9 atoms, 160 k-points): 47 s on 4 vCPUs (Intel Xeon).", "Together these used 6.0 vCPU-minutes."]}}